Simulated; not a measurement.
{"formula": "CoNiGa3", "space_group": "Imma", "property": "orbital make-up of the electronic states", "method": {"name": "r²SCAN, with Löwdin's projections of the states", "program": "our DFT code", "known_error": "In our tests on 61 crystals, our DFT code and VASP agreed within 0.05 eV on a centre and 1 point on a share nine times in ten, but another choice of orbitals often changes a share by 10 to 60% of itself, and typically moves a centre by 0.1 eV, or by 0.3 for an early metal's d and 0.7 for a metal's p."}, "notes": ["Our DFT code projects the states on free atoms' orbitals, made orthogonal by Löwdin's method, and our own script averages over energy, so counts and shares are approximate.", "A shell's centre is the mean energy of the middle 80% of its filled states, over all its element's atoms, and its marks are the means around their 10% and 90% points. Its count includes its share of the bonds, so a formally empty shell has one too.", "Energies are from the Fermi level, and states are counted down to −12 eV, or −17 for Ga 4s and Ga 4p. A shell may have gaps between its marks, so its centre is a mean and needn't be a level. Weight in a distant band can pull a mark far out, and the centre too.", "Densities of states are of both spins, and are converged to about 5%, except beside narrow peaks and in dips. Those at the Fermi level are averaged over about 0.1 eV, so beside a steep edge they take in its tail.", "The rest of the states lies in shells that aren't named, such as most elements' outer s, or in no orbital, as between the atoms. Most metals' empty p shells aren't projected on, so their neighbours' counts and shares take in part of that weight.", "The remaining notes are on the crystal's structure and ground state.", "r²SCAN puts the magnetic metals Cr, Fe and Co too low in energy beside many of their compounds, so one that has been made can seem unstable, most of all where that element is among its competing phases.", "r²SCAN can give a metal moments that are too large, or that the real one lacks, and can choose the wrong order."], "structure": {"cell": {"a": 3.991, "b": 11.335, "c": 11.974}, "sites": [["Co", "4e", 0, 0.25, 0.0026], ["Co", "4e", 0, 0.25, 0.3341], ["Ni", "8h", 0, 0.0027, 0.6777], ["Ga", "8h", 0, 0.1202, 0.5046], ["Ga", "8h", 0, 0.1225, 0.1594], ["Ga", "8h", 0, 0.1284, 0.8431]], "relaxed_in": "r²SCAN", "starting_structure": "a calculated one from the Alexandria database"}, "values": {"filled_shells": {"Co 3d": {"electrons_per_atom": 8.0, "centre_eV": -1.82, "lower_mark_eV": -3.8, "upper_mark_eV": -0.7}, "Ni 3d": {"electrons_per_atom": 8.9, "centre_eV": -2.3, "lower_mark_eV": -3.9, "upper_mark_eV": -1.2}, "Ga 4s": {"electrons_per_atom": 1.1, "centre_eV": -7.16, "lower_mark_eV": -10.4, "upper_mark_eV": -3.4}, "Ga 4p": {"electrons_per_atom": 2.2, "centre_eV": -4.19, "lower_mark_eV": -8.9, "upper_mark_eV": -1.0}}, "states_at_the_fermi_level_per_eV_per_atom": 0.32, "mean_states_per_eV_per_atom_in_ranges_from_the_fermi_level": {"−1.5 to 0 eV": 0.82, "−0.3 to 0 eV": 0.35, "0 to 0.3 eV": 0.36, "0 to 1.5 eV": 0.34}, "shares_at_the_fermi_level_percent": {"Co 3d": 38, "Ga 4p": 32, "Ni 3d": 20, "Ga 4s": 5, "the rest": 5}, "states_at_the_fermi_level_per_eV_per_atom_of_its_element": {"Co 3d": 0.6, "Ni 3d": 0.32, "Ga 4s": 0.027, "Ga 4p": 0.17}}, "ground_state": {"method": "r²SCAN", "program": "our DFT code", "energy_above_hull_meV_per_atom": 34, "magnetic_order": "antiferromagnetic"}, "notes_on_the_results": {"notes": ["Within 1.5 eV of the Fermi level the density of states, per eV and atom and averaged over about 0.1 eV, is highest (1.48) at the lower end of that range. Within 1.5 eV of the Fermi level it is lowest (0.26) at the upper end of that range."]}, "run_times": {"this_property": ["Our DFT code, r²SCAN single point with density of states (20 atoms, 10×10×10 k-mesh, 17×17×17 k-mesh for the density of states, spin-polarised): 38 min on 16 vCPUs (Intel Xeon)."]}}